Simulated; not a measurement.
{"formula": "Ag2AlBSe4", "space_group": "I-4", "property": "lattice thermal conductivity", "of": {"temperature_K": 600}, "method": {"name": "the phonons' Boltzmann equation with three-phonon, four-phonon and isotope scattering, and wave-like tunnelling between branches, on forces from r²SCAN", "program": "The DFT code, phono3py 4.13 and FourPhonon 1.3, with our own scripts for the force constants", "known_error": "In our tests near 300 K, some in PBEsol, crystals that were too anharmonic for this method or had imaginary modes came out at 0.3 to 4 times the measured value."}, "notes": ["The crystal is taken as perfectly ordered, and any mixing of its elements on one kind of site, as in a solid solution, would usually lower the conductivity, and greatly if their masses differ widely.", "An element's sites are numbered in the order in which the structure lists them.", "Wavevectors q are in the reciprocal axes of the conventional cell.", "The remaining notes are on the crystal's structure and ground state.", "r²SCAN puts Cu's and Ag's filled d levels too high, so such a compound's gap is typically 0.6 to 1.1 eV too narrow, and can close."], "caution": "Some of these results are doubtful; see the notes after them.", "values": {"conductivity_W_per_m_K": null}, "structure": {"cell": {"a": 5.87, "c": 10.145}, "sites": [["Ag", "2a", 0, 0, 0], ["Ag", "2c", 0, 0.5, 0.25], ["Al", "2b", 0, 0, 0.5], ["B", "2d", 0, 0.5, 0.75], ["Se", "8g", 0.191, 0.2773, 0.635]], "relaxed_in": "r²SCAN", "starting_structure": "a calculated one from the Alexandria database"}, "ground_state": {"method": "r²SCAN", "program": "dft", "energy_above_hull_meV_per_atom": 37, "magnetic_order": "none"}, "notes_on_the_results": {"notes": ["The conductivity isn't settled, since at 600 K the calculated widths of its phonons are on average 10.7% of their frequencies, and we trust this perturbation theory only up to 8%. The fitted force constants give no imaginary phonon.", "The solution itself came to 0.46 W/(m K), as a mean over directions. That and the figures below may be far off, and count as no values. In our tests, crystals that were too anharmonic mostly came out at 0.4 to 0.9 times their measured conductivities, but CuI at 4 times. The force constants were fitted to the forces in 178 randomly displaced supercells, with Born charges found by perturbation theory with r²SCAN.", "By direction, the solution came to 0.49 W/(m K) in the plane of a and b, and 0.39 along c.", "The heat capacity is 1.84 MJ/(m³ K). In displacements as large as classical thermal motion's, the cubic forces are 28% of the harmonic ones. The strongest bonds set that figure, which says little of a loosely held atom. Over all the modes, most of which carry little heat, the phonons' widths are on average 10.7% of their frequencies. Four-phonon collisions make 38% of the scattering of those that carry the heat.", "Half of the heat is carried by phonons below 40 cm⁻¹, and nine tenths below 170, in a spectrum that reaches 560 and whose widest gap runs from 365 to 517. Half is carried by free paths of over 1.4 nm, in modes that hold 3.1% of the heat capacity. Half is carried by phonons that are faster than 1.2 km/s, and half by those that live longer than 1.4 ps. These medians follow whichever modes still carry the heat, so more scattering can raise them.", "By frequency, in steps of 25 cm⁻¹ from zero, the shares of the heat are 25, 42, 9, 2, 6, 3, 3, 3 and 3%, with 3% above 225. By branch, counted from the lowest at each wavevector, the first 6 carry 17, 21, 14, 8, 13 and 3%, and the other 18 together 23%.", "These are the 8 modes with the largest shares of the heat on this mesh of 1,210 wavevectors, each with its number of equivalent wavevectors, its frequency, speed and lifetime, and their joint share: branch 2 at q = (1/11, 0, 0), ×4, 12 cm⁻¹, 2.2 km/s, 13 ps, 3.8%; branch 1 at q = (1/11, 0, 1/5), ×8, 13 cm⁻¹, 1.5 km/s, 7.8 ps, 2.2%; branch 3 at q = (1/11, 0, 0), ×4, 21 cm⁻¹, 4.0 km/s, 2.2 ps, 2.1%; branch 3 at q = (0, 0, 1/5), ×2, 24 cm⁻¹, 3.4 km/s, 4.1 ps, 1.9%; branch 1 at q = (1/11, 1/11, 1/5), ×8, 16 cm⁻¹, 1.6 km/s, 5.7 ps, 1.6%; branch 5 at q = (1/11, 1/11, 1/5), ×8, 43 cm⁻¹, 2.9 km/s, 1.7 ps, 1.5%; branch 5 at q = (1/11, 1/11, 0), ×4, 33 cm⁻¹, 3.4 km/s, 2.5 ps, 1.5%; branch 5 at q = (2/11, 0, 0), ×4, 41 cm⁻¹, 3.5 km/s, 2.4 ps, 1.3%. The modes nearest Γ also stand for the longer waves that the mesh misses, so their shares, and those of the lowest frequencies, depend on the mesh. The four-phonon rates are sampled at random, so the lifetime and share of a mode that is scattered mostly that way can be far off.", "It would be 42% higher without four-phonon scattering, 1% higher with one isotope of each element, and 1% lower by relaxation times, which treat every collision as resisting the flow. Tunnelling between modes gives 52% of it, or 0.24 W/(m K), which is left out of the shares of the heat above. Our own correction for the longest sound waves, which phono3py's mesh samples poorly, gives 4% of the conductivity. In grains of 100 nm, whose walls scatter every phonon, it is 0.45 W/(m K), or 98% as much. Of the heat in those grains, tunnelling aside, half is carried below 41 cm⁻¹ and nine tenths below 172, and the lowest three branches carry 51%. With the bulk crystal's tunnelling, the conductivity within such a grain is 0.48 W/(m K) along a, 0.48 along b and 0.39 along c. Tunnelling isn't calculated again for the mean values without four-phonon scattering, with one isotope of each element and in grains, but is held at 0.24 W/(m K).", "By the fitted force constants, the lowest optical mode at Γ is 26 cm⁻¹, moving the atoms mostly perpendicular to c, with 66% of its kinetic energy on Ag (37% on Ag2 and 30% on Ag1) and 32% on Se; and the lowest mode of the waves that double the cell, at q = (1/2, 0, 1/2), is 28 cm⁻¹, with 58% of its kinetic energy on Ag (33% on Ag2 and 25% on Ag1) and 39% on Se. Under 40 cm⁻¹ the fit can be off by tens of cm⁻¹, and can hide a weak instability.", "At 600 K its phonons are strongly damped. Heat then also shifts their frequencies, which is left out, and can change the value by a third or more.", "A separate calculation of its harmonic spectrum, by frozen waves, found no imaginary mode at its own wavevectors."]}, "run_times": {"this_property": ["Drawing of randomly displaced supercells: 2 s on 4 vCPUs (AMD EPYC).", "r²SCAN single point, 74 runs: from 10 s (40 atoms, 9 k-points) to 23 s (40 atoms, 12 k-points) on 16 vCPUs (AMD EPYC), summing to 18 min.", "r²SCAN single point, 108 runs: from 17 s (24 atoms, 12 k-points) to 51 s (32 atoms, 12 k-points) on 4 vCPUs (AMD EPYC), summing to 59 min.", "r²SCAN DFPT permittivity and Born charges with their ground state (8 atoms, 5×5×5 k-mesh, further k-points of its own for the field's response): 31 s on 16 vCPUs (AMD EPYC).", "phono3py and FourPhonon, phonon Boltzmann transport with three-phonon scattering and randomly sampled four-phonon processes, after a fit of force constants to given forces (8 atoms, 1,210 three-phonon q-points): 2.2 min on 16 vCPUs (Intel Xeon).", "Together these used 9.6 vCPU-hours."]}}